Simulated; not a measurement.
{"material": "amorphous La₂Si₂O₇ on Si", "family": "amorphous insulators on silicon, germanium and other cubic channels", "design": {"channel": "Si", "host": "Si", "guest": "La", "share": 0.5, "nitrogen": 0}, "what": "band alignment of amorphous La₂Si₂O₇ and Si(001), as the mean of 10 stacks", "method": "A stack is periodic, with two abrupt interfaces on Si(001), and has no native oxide, interlayer, hydrogen or fixed charge. The insulator has just enough extra anions to take the electrons of the faces' cut bonds. The insulator was melted and quenched between the faces by the learned potential PET-MAD, with every mass set to 25 u, under restraints that keep the channel whole, its back bonds free of anions, the anions apart and the film unpolarised. Then r²SCAN relaxed it for up to about eight steps at one k-point, with the channel's inner planes held, and lined up the two sides by the potentials at their atoms. The insulator's edges are medians over 6 cells of the glass alone, which PET-MAD quenched and r²SCAN relaxed. They are from PBE0 with 1/ε∞ of exact exchange, in one snapshot of PET-MAD's zero-point and 300 K vibrations. The channel's edges are HSE06's at r²SCAN's lattice, with the valence edge raised as spin–orbit coupling raises r²SCAN's. The code is our DFT code, but for the channel's lattice and spin–orbit shift and the glass's ε∞, which are VASP's. The optical permittivity is from r²SCAN in VASP.", "check_against_measurements": {"summary": "This method failed its check, against internal photoemission from one group on 12 channels and photoemission from seven groups on silicon. Between channels, a change in the insulator's conduction edge over the channel's valence edge was 0.68 eV off (root mean square), where 0.5 was allowed and predicting no change gives 0.70. A change of insulator was 0.69 eV off for electrons, against 0.64, and 0.87 for holes, against 0.92. Without silica, both were about twice as far off as predicting no change. Against internal photoemission, the conduction edges of insulators other than silica lay 0.5 eV too low on silicon, on average, and 0.5 eV too high on germanium. Barriers for holes were 0.7 eV too high on average, and Al₂O₃'s and HfO₂'s on silicon 0.9 to 2.3 eV too high. Nine of the alloy channels weren't compared, SiGe among them. The channel's gap, which the barrier for electrons subtracts, is unchecked, as are the density, the permittivity and the bonds.", "properties": {}}, "caveats": ["The potential feels no long-range field, and it sets where the ions near the interface end up, and so the interface's dipole. Melting eight pairs again in r²SCAN moved their mean barriers by up to 0.7 eV, and the standard errors leave that out.", "A stack has a gap if r²SCAN gives it over 0.3 eV at its one k-point. The others are averaged in, and the mean is unsound if they are the majority.", "By our own rule, a cell is partly crystallised if its cations' strongest Bragg peak is over half a perfect crystal's. Glassy ones have 0.15 to 0.4 of it, and some lie between.", "The hybrid's gaps of these glasses can miss those of real films by about 2 eV either way. Silica's is 9.9 eV against a measured 8.9 (Afanas'ev and Stesmans, 2000)."], "against_photoemission": "This very pair wasn't compared. In the check's AlLaO₃ on Si, the insulator's conduction edge over the channel's valence edge is within 0.1 eV of one group's measured value, and the barrier for holes is 0.36 eV above what follows from that group's gap of the insulator. In the check's Si₀.₆Hf₀.₄O₂ on Si, the insulator's conduction edge over the channel's valence edge is 0.28 eV above one group's measured value, and the barrier for holes is 1.22 eV above one group's measured value. In the check's LaLuO₃ on Si, the insulator's conduction edge over the channel's valence edge is 0.12 eV below one group's measured value, and the barrier for holes is 0.21 eV above what follows from that group's gap of the insulator. In the check's LaScO₃ on Si, the insulator's conduction edge over the channel's valence edge is 0.18 eV below one group's measured value, and the barrier for holes is within 0.1 eV of what follows from that group's gap of the insulator. In the check's SiO₂ on Si, the insulator's conduction edge over the channel's valence edge is 0.11 eV below the median of 3 series of measurements (whose values span 0.2 eV), and the barrier for holes is 1.13 eV above the median of 5 series of measurements (whose values span 0.5 eV). This design may miss by another amount.", "percent_of_stacks_with_a_gap": 80.0, "channel_gap_ev": 1.117, "values": {"electron_barrier_ev": 2.336, "hole_barrier_ev": 3.301, "insulator_gap_ev": 6.754, "density_g_cm3": 4.48, "optical_permittivity": 3.163}, "standard_errors_of_sampling": {"electron_barrier_ev": 0.187, "hole_barrier_ev": 0.159, "insulator_gap_ev": 0.144, "density_g_cm3": 0.024, "optical_permittivity": 0.019}, "standard_deviation_between_stacks_ev": 0.462, "with_the_glass_edges_from": {"r2scan": {"electron_barrier_ev": 1.469, "hole_barrier_ev": 2.038}, "hse06": {"electron_barrier_ev": 1.806, "hole_barrier_ev": 2.753}, "dielectric_dependent_pbe0_at_rest": {"electron_barrier_ev": 2.367, "hole_barrier_ev": 3.533}}, "partly_crystallised_but_counted_with_the_rest": {"stacks": "0 of 10", "cells_of_the_glass": "0 of 6"}, "definitions": "The barrier for holes is the channel's valence edge less the insulator's, and that for electrons is the insulator's conduction edge less the channel's. By our own rule, the glass's valence edge passes over one filled level for every 20 anions, which in oxides usually puts it 0.2 to 0.7 eV under the highest, and with nitrogen can put it further. Its conduction edge passes over up to as many empty levels that are spread over fewer than ten atoms.", "run_times": ["r²SCAN and HSE06 on the channel's crystal in our DFT code (8 atoms): 26 s on 16 vCPUs (Intel Xeon).", "melt, quench and vibrations of the glass with PET-MAD, 6 runs (99 atoms): 2,179 to 2,580 s each on 4 vCPUs (AMD EPYC).", "r²SCAN relaxation of the glass in our DFT code, 6 runs (99 atoms): 121 to 336 s each on 16 vCPUs (AMD EPYC, Intel Xeon).", "levels of the glass in our DFT code, once with HSE06 and twice with dielectric-dependent PBE0, 6 runs (99 atoms): 197 to 767 s each on 16 vCPUs (AMD EPYC, Intel Xeon).", "melt and quench of the insulator on the channel with PET-MAD, 10 runs (214 atoms): 912 to 1,301 s each on 16 vCPUs (AMD EPYC).", "r²SCAN relaxation of the stack in our DFT code, 10 runs (214 atoms): 134 to 313 s each on 16 vCPUs (AMD EPYC, Intel Xeon)."]}